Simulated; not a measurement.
{"material": "amorphous SiO₂/largely crystalline HfO₂ with an oxide layer of Ac, at 3.6×10¹⁴ cations/cm²", "family": "thinner and thicker dipole layers between amorphous silica and largely crystalline hafnia", "design": {"dopant": "Ac", "codopant": null, "share": 50, "cations": 4}, "added_cations_1e14_per_cm2": {"Ac": 3.63}, "method": "Learned potentials made this structure. NEP89 quenched the two films, and PET-MAD relaxed them, and then, with every mass set to 25 u, melted the middle of the stack at 5000 K, held it at 3200 K for 4.5 ps, cooled it to 1400 K in 9 ps and then to 100 K, and relaxed it. r²SCAN at 500 eV (PAW, Γ point, dipole correction) then relaxed it for up to 12 steps, towards 0.12 eV/Å. Atoms tagged 0 stayed where the potentials put them, and those tagged 2 moved as one body. The undoped stacks' and crystalline oxides' values were calculated beforehand in the DFT code, with the same PAW files. A threshold shift is the vacuum step of a blank, which is the same stack with a layer of HfO₂, less this stack's. The blank's layer has as many cations as this one. What HSE06 adds to the blank is taken from a blank with eight. No cell was tested for whether bonds still join the silica to the hafnia.", "check_against_measurements": "At this dose the method failed its check. With La, Al and Y, mean shifts from the blank were 0.165 V off, where predicting no shift gives 0.166, though the three came out in the measured order. From the stack with no layer, which wasn't the check's zero, they were 0.05 V off. The measured values were interpolated or scaled from other doses, and the other elements and quantities are unchecked at this one. No measured shift was compared for Ac.", "limits": "There is no silicon channel, gate metal or fixed charge, and the layer was put at the interface by hand. The potentials have no explicit long-range electrostatics. PET-MAD's energies favour large dipoles more than r²SCAN's do, so it probably exaggerates differences between layers. The slab's free faces can set its gap. The melt's height is fixed by an assumed volume for each oxide, which the added thickness mostly repeats.", "note": "This is one small glass. Its step scatters from glass to glass by 0.6 to 1.2 V, depending on the layer, so only the mean of many is a prediction. A state's shares are as the DFT code divides it among the atoms, and another division would give other shares.", "zero_of_the_shifts": "The blank only adds HfO₂ to HfO₂, which should shift nothing, yet its vacuum step lies 0.21 ± 0.05 V from that of the stack with no layer, for an unknown cause. So the zero of these shifts is unsure by about that much, and those from the blank were mostly more negative than the measured ones.", "threshold_shift_of_all_cells_V": {"mean": -0.321, "standard_error": 0.074, "cells": 128, "mean_from_the_stack_with_no_layer": -0.108}, "r2SCAN": {"vacuum_step_hafnia_less_silica_eV": -1.026, "slab_gap_eV": 4.262, "highest_filled_state_shares": {"Si": 0.02, "O": 0.96, "Hf": 0.01, "Ac": 0.01}, "lowest_empty_state_shares": {"Si": 0.0, "O": 0.41, "Hf": 0.57, "Ac": 0.01}, "threshold_shift_V": -0.575, "largest_force_left_eV_per_angstrom": 0.088, "dopants": {"Ac": {"effective_coordination_number": 5.3, "oxygen_bond_angstrom": 2.53, "share_of_its_oxygens_on_Si": 0.56, "share_of_its_oxygens_on_Hf": 0.78}}, "Si_O_Si_bridges": 40, "oxygens_on_one_Si": 16, "O_O_bonds": 0}, "structure_from_the_learned_potentials": {"cell_angstrom": [10.5, 10.5, 28.0], "elements": "Si Si O O Si O O Si O Si Si Si O O O O Si Si O O O O Si O O O O O Si O Si O O O O O Si O Si O Si O O O O O O O O O Si O Si Si Si Si O Si O O O O O Si Si O O O O O O Si O O O O O O Hf O O O O O Hf O O Hf O Hf O O Hf O O O Hf Hf O Hf Hf O O Hf O O O O Hf Hf O Hf Hf Hf O O O O Hf O O O O O O O Hf O Hf Hf O O Hf O O O O Hf Hf Hf O Hf O O O Ac Ac O O O Ac O O Ac", "tags": "1001111011100101110100101010010110101001110001111110100011100001001110101122122121122222211111211212222112122221212111122211111121222121212111221111111111", "positions_angstrom": [[6.432, 3.627, 12.164], [10.06, 7.42, 6.188], [2.42, 7.739, 7.327], [3.529, 7.966, 9.619], [2.642, 2.242, 15.486], [8.921, 2.782, 9.782], [6.702, 3.907, 10.567], [6.4, 3.985, 6.735], [5.519, 9.462, 10.063], [1.643, 0.617, 12.17], [6.882, 0.757, 12.381], [7.18, 6.887, 5.882], [9.618, 8.591, 7.24], [2.002, 9.534, 17.223], [2.889, 2.609, 8.251], [0.591, 9.366, 9.615], [10.067, 3.86, 10.306], [7.873, 4.005, 9.459], [6.654, 5.325, 5.792], [0.816, 3.574, 9.365], [2.307, 5.9, 5.531], [6.117, 7.909, 5.151], [4.459, 5.4, 11.098], [0.992, 3.598, 6.725], [4.186, 4.43, 9.858], [8.722, 7.001, 5.322], [9.244, 8.176, 11.286], [6.251, 1.048, 8.299], [8.091, 9.01, 7.605], [5.11, 4.582, 12.365], [3.432, 8.661, 8.177], [2.421, 3.614, 14.591], [5.141, 8.029, 14.763], [0.709, 1.144, 8.172], [2.488, 7.301, 13.961], [4.889, 4.062, 7.304], [2.606, 7.366, 12.372], [2.571, 5.163, 8.005], [4.986, 8.916, 5.776], [1.165, 2.011, 12.784], [1.541, 0.104, 9.152], [3.812, 1.164, 15.056], [0.806, 8.001, 5.284], [0.138, 6.085, 6.949], [6.625, 2.439, 6.154], [8.141, 0.604, 13.35], [7.211, 0.826, 10.797], [10.376, 4.195, 11.842], [2.061, 0.772, 10.556], [8.997, 5.144, 9.954], [4.74, 8.196, 10.661], [2.778, 10.134, 8.17], [0.157, 8.867, 11.116], [1.266, 2.675, 8.06], [3.678, 4.028, 8.371], [6.469, 0.862, 6.674], [5.447, 6.704, 10.785], [6.551, 7.357, 15.281], [6.028, 2.14, 12.587], [7.447, 4.266, 7.934], [7.717, 10.283, 6.618], [4.834, 8.659, 7.383], [3.55, 8.438, 5.09], [6.671, 0.009, 9.538], [1.484, 5.181, 6.779], [7.299, 7.582, 7.368], [0.368, 10.09, 12.153], [7.875, 9.542, 9.085], [5.578, 2.609, 18.311], [5.354, 0.035, 5.749], [3.946, 8.329, 12.095], [2.321, 7.546, 5.712], [3.47, 2.764, 16.819], [4.448, 5.155, 18.383], [3.614, 4.42, 22.859], [6.059, 7.914, 22.907], [5.035, 0.027, 17.776], [6.379, 6.163, 21.095], [7.496, 0.915, 21.375], [6.389, 7.1, 16.871], [3.658, 6.159, 20.898], [7.508, 0.811, 19.281], [2.351, 7.926, 19.292], [8.913, 9.662, 20.898], [7.496, 4.414, 21.381], [8.867, 7.915, 22.855], [3.613, 0.915, 22.85], [2.248, 7.912, 21.376], [6.054, 0.91, 22.9], [4.5, 9.882, 14.009], [7.852, 8.164, 14.691], [6.706, 5.889, 14.6], [7.62, 2.674, 18.613], [0.491, 6.21, 17.92], [8.861, 0.917, 22.851], [6.11, 0.181, 15.199], [8.198, 10.085, 15.093], [10.161, 6.162, 22.484], [9.423, 3.081, 14.77], [2.248, 4.414, 21.381], [4.912, 9.66, 22.478], [6.378, 2.665, 21.092], [1.133, 9.663, 21.097], [7.724, 3.998, 15.254], [10.099, 9.763, 15.581], [6.058, 4.41, 22.91], [8.468, 5.214, 16.682], [8.906, 2.668, 20.898], [4.91, 6.161, 22.486], [2.244, 0.914, 21.379], [3.657, 2.67, 20.9], [9.349, 5.215, 18.412], [7.499, 7.912, 21.38], [3.661, 2.925, 18.825], [1.128, 6.162, 21.089], [7.496, 7.783, 19.256], [2.778, 6.409, 16.571], [7.943, 9.88, 17.106], [5.461, 1.729, 16.349], [8.865, 4.42, 22.856], [3.66, 9.66, 20.894], [1.127, 2.663, 21.089], [2.628, 1.054, 19.129], [5.723, 3.463, 15.308], [2.185, 4.245, 19.242], [9.572, 3.293, 18.334], [6.709, 9.553, 18.559], [7.542, 2.294, 16.634], [10.16, 9.662, 22.485], [2.517, 6.114, 18.492], [0.809, 7.91, 22.906], [0.804, 0.914, 22.908], [4.91, 2.663, 22.485], [1.2, 1.743, 15.869], [0.808, 4.41, 22.906], [7.376, 4.682, 19.198], [3.617, 7.913, 22.849], [0.455, 3.617, 13.747], [10.158, 2.663, 22.483], [5.954, 6.447, 18.717], [10.484, 5.661, 14.117], [3.383, 9.621, 18.644], [6.384, 9.661, 21.087], [8.907, 6.165, 20.898], [7.659, 4.118, 13.058], [8.835, 6.278, 12.504], [0.202, 0.545, 17.508], [3.086, 5.904, 11.805], [2.818, 10.426, 13.041], [5.822, 10.063, 12.622], [4.133, 5.389, 14.889], [1.246, 7.71, 11.604], [4.967, 8.186, 18.848], [0.8, 7.53, 15.681]]}, "structure_after_r2SCAN": {"cell_angstrom": [10.5, 10.5, 28.0], "elements": "Si Si O O Si O O Si O Si Si Si O O O O Si Si O O O O Si O O O O O Si O Si O O O O O Si O Si O Si O O O O O O O O O Si O Si Si Si Si O Si O O O O O Si Si O O O O O O Si O O O O O O Hf O O O O O Hf O O Hf O Hf O O Hf O O O Hf Hf O Hf Hf O O Hf O O O O Hf Hf O Hf Hf Hf O O O O Hf O O O O O O O Hf O Hf Hf O O Hf O O O O Hf Hf Hf O Hf O O O Ac Ac O O O Ac O O Ac", "tags": "1001111011100101110100101010010110101001110001111110100011100001001110101122122121122222211111211212222112122221212111122211111121222121212111221111111111", "positions_angstrom": [[6.422, 3.738, 12.119], [10.06, 7.42, 6.188], [2.42, 7.739, 7.327], [3.51, 7.984, 9.614], [2.762, 2.573, 15.309], [8.916, 2.825, 9.829], [6.675, 3.999, 10.514], [6.4, 3.985, 6.735], [5.517, 9.497, 10.04], [1.751, 0.795, 12.119], [6.919, 0.87, 12.329], [7.18, 6.887, 5.882], [9.618, 8.591, 7.24], [2.05, 9.895, 17.086], [2.889, 2.609, 8.251], [0.605, 9.435, 9.656], [10.084, 3.895, 10.324], [7.889, 4.051, 9.463], [6.654, 5.325, 5.792], [0.806, 3.579, 9.354], [2.307, 5.9, 5.531], [6.117, 7.909, 5.151], [4.409, 5.468, 11.099], [0.992, 3.598, 6.725], [4.13, 4.473, 9.868], [8.722, 7.001, 5.322], [9.218, 8.437, 11.386], [6.251, 1.048, 8.299], [8.091, 9.01, 7.605], [5.092, 4.669, 12.35], [3.432, 8.661, 8.177], [2.634, 3.93, 14.412], [5.328, 8.24, 14.696], [0.709, 1.144, 8.172], [2.563, 7.547, 13.98], [4.889, 4.062, 7.304], [2.611, 7.518, 12.387], [2.571, 5.163, 8.005], [4.986, 8.916, 5.776], [1.34, 2.227, 12.665], [1.568, 0.138, 9.156], [3.874, 1.432, 14.962], [0.806, 8.001, 5.284], [0.138, 6.085, 6.949], [6.625, 2.439, 6.154], [8.186, 0.746, 13.281], [7.238, 0.884, 10.744], [10.405, 4.272, 11.84], [2.152, 0.851, 10.498], [9.032, 5.185, 9.912], [4.731, 8.242, 10.64], [2.778, 10.134, 8.17], [0.16, 9.044, 11.182], [1.266, 2.675, 8.06], [3.678, 4.028, 8.371], [6.469, 0.862, 6.674], [5.415, 6.749, 10.75], [6.718, 7.52, 15.199], [6.043, 2.239, 12.519], [7.447, 4.266, 7.934], [7.717, 10.283, 6.618], [4.834, 8.659, 7.383], [3.55, 8.438, 5.09], [6.684, 0.023, 9.535], [1.484, 5.181, 6.779], [7.299, 7.582, 7.368], [0.447, 10.303, 12.154], [7.876, 9.538, 9.081], [5.59, 2.936, 18.23], [5.354, 0.035, 5.749], [3.948, 8.451, 12.052], [2.321, 7.546, 5.712], [3.454, 3.005, 16.751], [4.42, 5.387, 18.401], [3.57, 4.745, 22.783], [6.015, 8.239, 22.831], [5.012, 0.371, 17.731], [6.335, 6.487, 21.019], [7.452, 1.239, 21.299], [6.372, 7.065, 16.735], [3.614, 6.484, 20.822], [7.485, 1.127, 19.218], [2.303, 8.275, 19.226], [8.869, 9.987, 20.822], [7.453, 4.738, 21.305], [8.823, 8.24, 22.78], [3.569, 1.24, 22.774], [2.204, 8.236, 21.3], [6.01, 1.235, 22.824], [4.573, 10.078, 13.995], [8.048, 8.366, 14.784], [6.916, 6.119, 14.4], [7.61, 2.965, 18.529], [0.488, 6.524, 17.874], [8.817, 1.241, 22.775], [6.134, 0.444, 15.129], [8.218, 10.332, 15.083], [10.117, 6.487, 22.408], [9.414, 3.205, 14.682], [2.204, 4.738, 21.305], [4.868, 9.985, 22.402], [6.334, 2.989, 21.016], [1.089, 9.988, 21.021], [7.783, 4.196, 15.139], [10.104, 10.154, 15.599], [6.014, 4.734, 22.834], [8.58, 5.434, 16.546], [8.862, 2.992, 20.822], [4.866, 6.486, 22.41], [2.2, 1.239, 21.303], [3.613, 2.995, 20.824], [9.375, 5.46, 18.286], [7.455, 8.237, 21.304], [3.674, 3.295, 18.738], [1.085, 6.487, 21.013], [7.422, 8.084, 19.186], [2.805, 6.739, 16.582], [7.817, 10.081, 17.06], [5.486, 1.99, 16.286], [8.821, 4.745, 22.78], [3.617, 9.985, 20.818], [1.084, 2.988, 21.013], [2.582, 1.372, 19.057], [5.776, 3.724, 15.259], [2.137, 4.554, 19.174], [9.601, 3.536, 18.247], [6.647, 9.873, 18.537], [7.58, 2.495, 16.583], [10.116, 9.987, 22.41], [2.495, 6.443, 18.469], [0.765, 8.235, 22.83], [0.76, 1.239, 22.832], [4.866, 2.988, 22.409], [1.226, 2.211, 15.52], [0.764, 4.735, 22.83], [7.402, 4.998, 19.095], [3.573, 8.238, 22.773], [0.55, 3.732, 13.774], [10.115, 2.988, 22.407], [5.941, 6.717, 18.635], [10.619, 5.754, 14.098], [3.348, 9.943, 18.544], [6.34, 9.986, 21.011], [8.863, 6.489, 20.822], [7.675, 4.232, 12.962], [8.968, 6.378, 12.437], [0.312, 1.084, 17.358], [3.067, 6.038, 11.826], [2.918, 10.592, 12.982], [5.873, 10.167, 12.592], [4.229, 5.723, 14.897], [1.209, 7.847, 11.683], [4.927, 8.458, 18.66], [0.783, 7.834, 15.661]]}, "run_times": ["melt and quench of 2 cells with the learned potential PET-MAD, 64 runs (154 atoms): 1,925 to 4,629 s each on 4 vCPUs (AMD EPYC, Intel Xeon).", "r²SCAN relaxation, 128 runs (154 atoms): 229 to 1,231 s each on 16 vCPUs (AMD EPYC, Intel Xeon).", "HSE06 single point, 4 runs (154 atoms): 626 to 1,275 s each on 16 vCPUs (AMD EPYC)."]}